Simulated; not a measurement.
{"formula": "C10H6F4O4", "space_group": "P2_1/c", "property": "electric field gradients and quadrupole couplings", "method": {"name": "r²SCAN+rVV10", "program": "dft", "known_error": "In our tests on 74 crystals, 83 quadrupole couplings of various elements lay typically 10% from the measured ones, and within 25% four times in five, though small ones can be far off."}, "notes": ["The gradients are for atoms at rest. Vzz is the tensor's principal value of largest size. A coupling is the size of eQVzz/h, for the isotope's tabulated quadrupole moment Q (Stone, IAEA, INDC(NDS)-0833, 2021). A site's number counts its element's sites in the structure's order.", "Our tests had no ²H. Where water or a CH₃, NH₃ or NH₄ group turns, a measured coupling is an average, and can be far smaller.", "The remaining notes are on the crystal's structure and ground state.", "In a crystal of molecules, the gap in r²SCAN+rVV10 was typically 35 to 45% narrower than by G₀W₀ in our tests."], "caution": "Some of these results are doubtful; see the notes after them.", "structure": {"cell": {"a": 6.25, "b": 4.607, "c": 17.189, "beta": 107.52}, "sites": [["C", "4e", 0.024, 0.2037, 0.4412], ["C", "4e", 0.0417, 0.0839, 0.878], ["C", "4e", 0.1815, 0.5715, 0.0654], ["C", "4e", 0.205, 0.1275, 0.5082], ["C", "4e", 0.2728, 0.597, 0.304], ["H", "4e", 0.1607, -0.0336, 0.7448], ["H", "4e", 0.2405, 0.8196, 0.3186], ["H", "4e", 0.4469, 0.5699, 0.306], ["O", "4e", 0.1094, 0.0778, 0.1574], ["O", "4e", 0.2401, 0.0991, 0.8652], ["F", "4e", 0.3578, 0.6184, 0.1301], ["F", "4e", 0.4029, 0.2423, 0.0223]], "relaxed_in": "r²SCAN+rVV10", "starting_structure": "a measured one from the Crystallography Open Database"}, "values": {"sites": {"C1": {"Vzz_1e21_V_per_m2": 1.06, "asymmetry": 0.52}, "C2": {"Vzz_1e21_V_per_m2": 2.8, "asymmetry": 0.86}, "C3": {"Vzz_1e21_V_per_m2": 3.71, "asymmetry": 0.81}, "C4": {"Vzz_1e21_V_per_m2": 3.75, "asymmetry": 0.77}, "C5": {"Vzz_1e21_V_per_m2": 5.37, "asymmetry": 0.07}, "H1": {"Vzz_1e21_V_per_m2": 2.77, "asymmetry": 0.1, "isotope": "2H", "quadrupole_coupling_size_MHz": 0.192, "highest_NQR_line_MHz": 0.149}, "H2": {"Vzz_1e21_V_per_m2": 2.75, "asymmetry": 0.1, "isotope": "2H", "quadrupole_coupling_size_MHz": 0.19, "highest_NQR_line_MHz": 0.147}, "H3": {"Vzz_1e21_V_per_m2": 2.74, "asymmetry": 0.09, "isotope": "2H", "quadrupole_coupling_size_MHz": 0.19, "highest_NQR_line_MHz": 0.147}, "O1": {"Vzz_1e21_V_per_m2": -14.9, "asymmetry": 0.01, "Vzz_axis": "at 90° to its shortest bond (to C)", "isotope": "17O", "quadrupole_coupling_size_MHz": 9.23, "highest_NQR_line_MHz": 2.77}, "O2": {"Vzz_1e21_V_per_m2": 15.2, "asymmetry": 0.28, "Vzz_axis": "at 33° to its shortest bond (to C)", "isotope": "17O", "quadrupole_coupling_size_MHz": 9.43, "highest_NQR_line_MHz": 2.79}, "F1": {"Vzz_1e21_V_per_m2": 28.8, "asymmetry": 0.18}, "F2": {"Vzz_1e21_V_per_m2": 28.8, "asymmetry": 0.19}}}, "ground_state": {"method": "r²SCAN+rVV10", "program": "dft", "energy_above_hull_meV_per_atom": 318, "magnetic_order": "none"}, "notes_on_the_results": {"notes": ["By Löwdin's projections, O1's p orbital along the axis of Vzz holds 1.81 electrons, and the two across it 1.47 each on average; O2's p orbital along the axis of Vzz holds 1.27 electrons, and the two across it 1.69 each on average. These counts move charge from anions to cations, so they compare only between sites with like neighbours, and to about 0.03 electron. In our tests such counts followed large changes of a gradient, but not always those of about 10%.", "Where the asymmetry is near 1, Vzz's sign and axis say little.", "The remaining notes are on the crystal's structure and ground state.", "Its volume ends 9% smaller than in the measured structure from which it began. The calculation leaves out thermal and zero-point expansion."]}, "run_times": {"this_property": ["r²SCAN+rVV10 single point with electric field gradients (48 atoms, 80 k-points): 27 s on 16 vCPUs (Intel Xeon).", "r²SCAN+rVV10 single point (48 atoms, 80 k-points): 31 s on 16 vCPUs (Intel Xeon).", "Together these used 15 vCPU-minutes."]}}